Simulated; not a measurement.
{"reaction": "Ru(CO)4(NH3) → Ru(CO)4 + NH3", "what": "Loss of NH3 from amminetetracarbonylruthenium as a neutral molecule, in the gas", "ligands": {"CO": "carbonyl", "NH3": "ammine"}, "about": "Each species is calculated as one uncharged molecule in vacuum, in its lowest form found, whatever its form in a real solid, liquid or vapour. Molecules are chosen to fill series, and some have never been made.", "series": ["Loss of L from Ru(CO)4L as a neutral molecule, in the gas"], "method": {"program": "The DFT code, in Gaussian basis sets, with all electrons and scalar relativity (X2C).", "structures": "Shapes, conformers and spins were searched with the learned potential OrbMol-v2. The lowest few of each spin were then relaxed in PBE0-D3(BJ), which also gave the harmonic vibrations. That used x2c-TZVPPall on C and H, and the energies' basis on other atoms.", "energies": "Single points on those structures, each with a search for lower electronic states, in x2c-TZVPPall (quadruple zeta from K on) with added diffuse functions, and with no counterpoise correction. Open shells are unrestricted, and so is a singlet where that lowers it. Each species has the spin that is lowest in ωB97M-V, which is the main method. ωB97M(2) is a double hybrid. Its second-order term can fail badly for a partly filled d shell, above all in the first row.", "CCSD(T)": "On restricted Hartree–Fock orbitals, in x2c-TZVPPall, plus MP2's change on going to x2c-QZVPPall with added diffuse functions. Hf to Hg instead have cc-pwCVTZ-PP and cc-pwCVQZ-PP, with core potentials. The valence is correlated, with any shells just under it, and the rest is frozen. It isn't extrapolated to a complete basis.", "thermal_terms": "An ideal gas at 1 bar, of rigid rotors with PBE0-D3(BJ)'s unscaled harmonic vibrations. The entropy of modes under about 100 cm⁻¹ is damped by Grimme's formula. Only one conformer counts, so entropies and free energies of floppy molecules are rough. All the methods share these terms, and the spin–orbit shift.", "charges_and_bond_orders": "Intrinsic charges and spin populations come from the DFT code's own form of intrinsic atomic orbitals, and bond orders are Wiberg–Mayer indices in similar orbitals.", "spin_orbit_coupling": "Its shift is that of self-consistent two-component PBE0, in a triple-zeta basis with spin–orbit core potentials on heavy atoms. A light degenerate radical has its first-order lowering instead, and a free F, Cl or Br atom has its hydride's shift plus that lowering (an atom's from the DFT code's built-in PBE atom)."}, "check_against_measurements": "On 25 measured binding enthalpies of neutral ligands (mostly CO on transition metals, and amines and ethers on group 13), ωB97M-V is off by a mean of 13 kJ/mol (12%), and misses the marks that were set beforehand. Its changes between like molecules are 52% off, and 23 of the 27 clear ones have the right sign. The other methods' mean errors are PBE0-D3(BJ) 14% (a miss), r²SCAN-D4 17% (a miss), ωB97M(2) 27% (a miss), CCSD(T) 9.9% on 18. CCSD(T)'s leaves out 2 cases with a free Cu atom or opposed spins, withheld by a rule made after this check showed that such values can be far off.", "check_of_the_search": "Of 139 random reactions that were searched again, with 2.5 times the effort and other random starts, 0 of 263 species and 2 of 32 saddles came out over 4 kJ/mol lower. The largest fall in a barrier was 41 kJ/mol (13%). The reaction enthalpies moved by a mean of 0.1 kJ/mol (0.04%). That leaves out 1 whose repeat hadn't ended.", "products_less_reactants": {"enthalpy_at_298_K_kJ_per_mol": {"ωB97M-V": 87.1, "PBE0-D3(BJ)": 89.1, "r²SCAN-D4": 93.2, "ωB97M(2)": 94.7, "CCSD(T)": 85.5}, "agreement": "The 5 values agree on its sign. They span 9 kJ/mol, or 11% of ωB97M-V's.", "its_parts_kJ_per_mol": {"ωB97M-V electronic energy": 97.1, "spin–orbit shift": 0.1, "PBE0-D3(BJ) zero-point energy": -13.3, "heating to 298 K": 3.2}, "PBE0-D3(BJ)_entropy_at_298_K_J_per_mol_K": 151, "ωB97M-V_Gibbs_energy_at_1_bar_kJ_per_mol": {"298 K": 42, "500 K": 11, "700 K": -19}, "D3(BJ)_dispersion's_part_of_PBE0's_value_kJ_per_mol": 11.2}, "the_broken_bond_in_PBE0-D3(BJ)": {"ligand": "NH3", "distances_Å": {"Ru–N": 2.208}, "bond_order": 0.32, "relaxed_force_constant_N_per_m": 137, "ligand's_intrinsic_charge_e": 0.24, "ligand's_Bader_charge_e": 0.17, "electronic_energy_to_part_the_unrelaxed_fragments_kJ_per_mol": 169, "their_relaxation_afterwards_kJ_per_mol": {"the rest": -70, "the ligand": 0}}, "ceilings_on_the_rate": {"method": "A rough ceiling, as no path was searched: the equilibrium constant, times the rate at which the two products would rejoin if every collision of hard spheres 5 Å across did so, and at most kT/h. A barrier to rejoining, a change of spin or the need to line up makes the real rate lower, perhaps by powers of ten. It's the forward rate alone, in the high-pressure limit, so a small molecule at a reactor's pressure can be far slower, and a surface far faster. The rates aren't checked against measurements, and an error of 10 kJ/mol changes one 8-fold at 300 °C. The methods share their entropies, whose error can be tenfold too, and isn't in the spread.", "200 °C": {"log10_of_the_rate_per_s": {"ωB97M-V": 8.3, "PBE0-D3(BJ)": 8.1, "r²SCAN-D4": 7.6, "ωB97M(2)": 7.5, "CCSD(T)": 8.5}, "spread_across_methods_in_powers_of_ten": 1.0, "in_ωB97M-V": {"set_by": "the products' parting", "ΔH_kJ_per_mol": 86, "log10_of_the_prefactor_of_exp(−ΔH/RT)_per_s": 17.8}}, "300 °C": {"log10_of_the_rate_per_s": {"ωB97M-V": 9.9, "PBE0-D3(BJ)": 9.8, "r²SCAN-D4": 9.4, "ωB97M(2)": 9.3, "CCSD(T)": 10.1}, "spread_across_methods_in_powers_of_ten": 0.8, "in_ωB97M-V": {"set_by": "the products' parting", "ΔH_kJ_per_mol": 85, "log10_of_the_prefactor_of_exp(−ΔH/RT)_per_s": 17.7}}, "400 °C": {"log10_of_the_rate_per_s": {"ωB97M-V": 11.1, "PBE0-D3(BJ)": 10.9, "r²SCAN-D4": 10.6, "ωB97M(2)": 10.5, "CCSD(T)": 11.2}, "spread_across_methods_in_powers_of_ten": 0.7, "in_ωB97M-V": {"set_by": "the products' parting", "ΔH_kJ_per_mol": 84, "log10_of_the_prefactor_of_exp(−ΔH/RT)_per_s": 17.6}}}, "species": [{"species": "Ru(CO)4(NH3)", "name": "amminetetracarbonylruthenium", "formula": "C4H3NO4Ru", "spin": "singlet", "spins_tried": ["singlet", "triplet"], "starts_relaxed": {"by the learned potential": 22, "by DFT, until clearly higher": 5}, "in_PBE0-D3(BJ)": {"bonds_to_the_centre": [{"ligand": "CO", "count": 3, "distances_Å": {"Ru–C": 1.936}, "bond_order": 0.83, "relaxed_force_constant_N_per_m": 225, "ligand's_intrinsic_charge_e": -0.23}, {"ligand": "CO", "count": 1, "distances_Å": {"Ru–C": 1.868}, "bond_order": 1.04, "relaxed_force_constant_N_per_m": 344, "ligand's_intrinsic_charge_e": -0.06}, {"ligand": "NH3", "count": 1, "distances_Å": {"Ru–N": 2.208}, "bond_order": 0.32, "relaxed_force_constant_N_per_m": 137, "ligand's_intrinsic_charge_e": 0.24}], "angles_degrees": {"C–Ru–C": [90, 120], "C–Ru–N": [90, 180]}, "centre's_charge_e": {"intrinsic": 0.51, "Bader": 0.73}, "dipole_moment_D": 5.4, "highest_filled_level_eV": -6.28, "orbital_gap_eV": 4.47, "zero_point_energy_kJ_per_mol": 190.1, "entropy_at_298_K_J_per_mol_K": 450, "strongest_harmonic_infrared_bands_[cm⁻¹,km/mol]": [[399, 130], [602, 136], [2054, 2958], [2080, 458], [2160, 304]], "atoms_Å": "Ru 0.000 0.000 0.000; C 0.354 -0.630 -1.796; O 0.603 -0.992 -2.853; C 1.812 0.390 0.230; O 2.918 0.628 0.369; C -0.450 1.859 0.299; O -0.673 2.966 0.482; C 0.061 -1.228 1.496; O 0.134 -1.943 2.386; N -2.141 -0.465 -0.273; H -2.532 0.052 -1.049; H -2.280 -1.450 -0.458; H -2.675 -0.230 0.554"}}, {"species": "Ru(CO)4", "name": "tetracarbonylruthenium", "formula": "C4O4Ru", "spin": "singlet", "spins_tried": ["singlet", "triplet"], "starts_relaxed": {"by the learned potential": 22, "by DFT, until clearly higher": 2}, "in_PBE0-D3(BJ)": {"bonds_to_the_centre": [{"ligand": "CO", "count": 2, "distances_Å": {"Ru–C": 1.939}, "bond_order": 0.83, "relaxed_force_constant_N_per_m": 220, "ligand's_intrinsic_charge_e": -0.02}, {"ligand": "CO", "count": 2, "distances_Å": {"Ru–C": 1.909}, "bond_order": 0.94, "relaxed_force_constant_N_per_m": 242, "ligand's_intrinsic_charge_e": -0.09}], "angles_degrees": {"C–Ru–C": [92, 141, 168]}, "centre's_charge_e": {"intrinsic": 0.21, "Bader": 0.61}, "dipole_moment_D": 0.98, "highest_filled_level_eV": -6.85, "orbital_gap_eV": 3.72, "zero_point_energy_kJ_per_mol": 86.2, "entropy_at_298_K_J_per_mol_K": 409, "strongest_harmonic_infrared_bands_[cm⁻¹,km/mol]": [[395, 57], [592, 73], [613, 57], [2081, 1860], [2114, 2172]], "atoms_Å": "Ru 0.000 0.000 0.000; C -1.089 0.712 1.438; O -1.777 1.059 2.270; C 1.419 -0.431 1.202; O 2.346 -0.505 1.862; C -0.561 1.379 -1.195; O -0.722 2.298 -1.850; C 0.827 -1.002 -1.440; O 1.247 -1.646 -2.273"}}, {"species": "NH3", "name": "ammonia", "formula": "H3N", "smiles": "N", "spin": "singlet"}], "run_times": ["search over shapes, conformers and spins, with the learned potential OrbMol-v2, 3 runs (4 to 13 atoms): 11 to 69 s each on 4 vCPUs (AMD EPYC).", "PBE0-D3(BJ) relaxations and vibrations, in the DFT code (13 atoms): 491 s on 8 vCPUs (AMD EPYC).", "single points in four functionals, with PBE0's charges and bond orders, in the DFT code (13 atoms): 116 s on 8 vCPUs (AMD EPYC).", "PBE0-D3(BJ) relaxations and vibrations, in the DFT code, 2 runs (4 to 9 atoms): 7 to 430 s each on 4 vCPUs (AMD EPYC).", "single points in four functionals, with PBE0's charges and bond orders, in the DFT code, 3 runs (4 to 9 atoms): 15 to 379 s each on 4 vCPUs (AMD EPYC, Intel Xeon).", "PBE0-D3(BJ) relaxation along soft imaginary modes, and vibrations, in the DFT code (9 atoms): 1,158 s on 4 vCPUs (Intel Xeon).", "PBE0 single points without and with spin–orbit coupling, in the DFT code, 3 runs (4 to 13 atoms): 3 to 28 s each on 4 vCPUs (AMD EPYC, Intel Xeon).", "CCSD(T) in a triple-zeta basis, and MP2 in a quadruple-zeta one, in the DFT code, 2 runs (9 to 13 atoms): 117 to 327 s each on 16 vCPUs (AMD EPYC).", "CCSD(T) in a triple-zeta basis, and MP2 in a quadruple-zeta one, in the DFT code (4 atoms): 3 s on 4 vCPUs (AMD EPYC).", "PBE0-D3(BJ) single points of the two unrelaxed fragments, in the DFT code (9 atoms): 27 s on 4 vCPUs (AMD EPYC)."]}